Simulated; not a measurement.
{"formula": "Ni12GaSn3", "space_group": "P4/mmm", "property": "Bader charges", "method": {"name": "r²SCAN, with Bader's analysis of the density", "program": "our DFT code", "known_error": "In our tests on over 100 crystals, our DFT code's and VASP's mean charges of an element differed by 0.01 e in the median, and by about 0.3 e at most, in perchlorates, where our DFT code's match a calculation with all the electrons."}, "notes": ["Sites are numbered by element in the order of the structure's list, and are given only where an element's atoms differ by 0.05 e or more.", "A Bader charge is not an oxidation state: in a salt it's usually smaller, and in an alloy it also counts how the atoms share the space.", "Our own script averages the atoms' charges, and gives any maximum of the density on a bond between two like atoms of a non-metal or metalloid to those atoms.", "Electrons between the atoms, as in an electride, count as an atom's unless the density has a maximum there.", "The values leave out spin–orbit coupling."], "caution": "The crystal's structure or ground state is in some doubt; see the notes after the results.", "structure": {"cell": {"a": 3.662, "c": 14.536}, "sites": [["Ni", "1a", 0, 0, 0], ["Ni", "1b", 0, 0, 0.5], ["Ni", "2g", 0, 0, 0.2447], ["Ni", "4i", 0, 0.5, 0.1155], ["Ni", "4i", 0, 0.5, 0.3721], ["Ga", "1c", 0.5, 0.5, 0], ["Sn", "1d", 0.5, 0.5, 0.5], ["Sn", "2h", 0.5, 0.5, 0.244]], "relaxed_in": "r²SCAN", "starting_structure": "a calculated one from the Alexandria database"}, "values": {"mean_charges_e": {"Ni": -0.18, "Ga": 0.44, "Sn": 0.58}, "charges_of_unlike_sites_e": {"Ni1": -0.1, "Ni2": -0.2, "Ni3": -0.21, "Ni4": -0.18, "Ni5": -0.19}, "mean_basin_volumes_Å3": {"Ni": 11.7, "Ga": 11.1, "Sn": 14.7}}, "ground_state": {"method": "r²SCAN", "program": "our DFT code", "energy_above_hull_meV_per_atom": 8, "magnetic_order": "ferromagnetic", "kind_of_order_is_decided_in_this_method": false}, "notes_on_the_results": {"notes": ["The remaining notes are on the crystal's structure and ground state.", "The magnetic order is undecided, since the lowest states are too close to rank with confidence. DFT often gives a metal weak moments that the real one lacks, so this one's may not be real."]}, "run_times": {"this_property": ["Our DFT code, r²SCAN single point with Bader charges (16 atoms, 1,296 k-points, spin-polarised): 2.4 min on 16 vCPUs (AMD EPYC)."]}}